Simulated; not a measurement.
{"series": "The asymmetric 44.4° boundary (1 -11 5)/(-1 -1 1) (Σ21) in cubic conductors", "what_changes": "the conductor", "about": "These values are gathered from the members' own records, and the series may have further members that aren't given here. A pair of members is compared in the methods that have both. The methods disagree on it if two put it in opposite orders, each by more than any stated margin, and it's otherwise too close to tell if one is within that margin. Signs are counted likewise. A percentage is null where the mean size is within the margin. Agreement between methods doesn't show that they're right.", "quantities": [{"quantity": "the specific resistance at 300 K, in fΩ m²", "methods_and_checks": [{"for": ["Cu (fcc)", "Al (fcc)", "Ir (fcc)", "Mo (bcc)", "Rh (fcc)", "W (bcc)"], "about": "Plane-wave DFT, of one flat boundary in a small repeat, which r²SCAN relaxed from learned potentials' proposals. A resistance is from the Landauer transmission, and leaves out the perfect crystals' ballistic one. This method missed its lab check. As a share of what measured polycrystals show for each boundary crossed, which is itself uncertain by up to twofold, the median resistance of three to five clean general boundaries was about 110% in Al, 30% in Cu and 30% in Ni. Against less certain measurements it was about 110% in Ag, 50% in Au and 90% in Mo. In Zn the search gave too few boundaries to compare. Earlier studies by this method missed too, as real boundaries in bulk metals resisted more than the calculated ones. These energies haven't been compared with measurements."}, {"for": ["Al3Sc (L12)", "CoSi2 (fluorite)", "IrAl (CsCl type)", "NiAl (CsCl type)", "NiSi2 (fluorite)", "PtAl2 (fluorite)", "RhAl (CsCl type)", "RuAl (CsCl type)"], "about": "Plane-wave DFT, of one flat boundary in a small repeat, which r²SCAN relaxed from learned potentials' proposals. A resistance is from the Landauer transmission, and leaves out the perfect crystals' ballistic one. We found no usable measurement of the resistance of a boundary or fault in such a compound. On elemental metals' clean boundaries this method missed its lab check, as in earlier studies, since real polycrystals resisted up to several times as much. These energies haven't been compared with measurements."}, {"for": ["CoAl (CsCl type)"], "about": "A resistance is from the Landauer transmission, and leaves out the perfect crystals' ballistic one. We found no usable measurement of the resistance of a boundary or fault in such a compound. On elemental metals' clean boundaries this method missed its lab check, as in earlier studies, since real polycrystals resisted up to several times as much. These energies haven't been compared with measurements."}], "members": [{"member": "Cu (fcc)", "r²SCAN": 0.205, "PBEsol": 0.205, "LAK": 0.212}, {"member": "Al (fcc)", "r²SCAN": 0.343, "PBEsol": 0.306, "LAK": 0.352}, {"member": "Al3Sc (L12)", "r²SCAN": 1.93, "PBEsol": 1.91, "LAK": 1.94}, {"member": "CoAl (CsCl type)"}, {"member": "CoSi2 (fluorite)", "note": "In r²SCAN another form, within 0.02 J/m² of this one, resists 8% less.", "r²SCAN": 3.34, "PBEsol": 3.06, "LAK": 3.62}, {"member": "Ir (fcc)", "r²SCAN": 0.632, "PBEsol": 0.612, "LAK": 0.669, "PBEsol+SOC": 0.646}, {"member": "IrAl (CsCl type)", "note": "In r²SCAN another form, within 0.01 J/m² of this one, resists 29% more. In r²SCAN, PBEsol, LAK and PBEsol+SOC: a crystal's potential in the slab strays from its bulk's by over 0.15 eV somewhere, so the slab may be too short.", "r²SCAN": 6.8, "PBEsol": 6.16, "LAK": 8.19, "PBEsol+SOC": 7.22}, {"member": "Mo (bcc)", "note": "In r²SCAN another form, within 0.01 J/m² of this one, resists 8% more.", "r²SCAN": 0.82, "PBEsol": 0.794, "LAK": 0.854}, {"member": "NiAl (CsCl type)", "r²SCAN": 0.744, "PBEsol": 0.713, "LAK": 0.785}, {"member": "NiSi2 (fluorite)", "note": "In PBEsol: a crystal's potential in the slab strays from its bulk's by over 0.15 eV somewhere, so the slab may be too short.", "r²SCAN": 4.18, "PBEsol": 3.42, "LAK": 4.74}, {"member": "PtAl2 (fluorite)", "note": "In LAK: a crystal's potential in the slab strays from its bulk's by over 0.15 eV somewhere, so the slab may be too short.", "r²SCAN": 0.999, "PBEsol": 0.968, "LAK": 1.01, "PBEsol+SOC": 1.07}, {"member": "Rh (fcc)", "r²SCAN": 0.437, "PBEsol": 0.443, "LAK": 0.427}, {"member": "RhAl (CsCl type)", "note": "In r²SCAN, PBEsol and LAK: a crystal's potential in the slab strays from its bulk's by over 0.15 eV somewhere, so the slab may be too short.", "r²SCAN": 3.55, "PBEsol": 3.41, "LAK": 3.82}, {"member": "RuAl (CsCl type)", "note": "In r²SCAN another form, within 0.01 J/m² of this one, resists 11% less. In r²SCAN, PBEsol and LAK: a crystal's potential in the slab strays from its bulk's by over 0.15 eV somewhere, so the slab may be too short.", "r²SCAN": 1.47, "PBEsol": 1.37, "LAK": 1.59}, {"member": "W (bcc)", "note": "In r²SCAN another form, within 0.01 J/m² of this one, resists 16% more.", "r²SCAN": 1.24, "PBEsol": 1.15, "LAK": 1.46, "PBEsol+SOC": 1.41}]}, {"quantity": "the energy, in J/m²", "methods_and_checks": [{"for": ["Cu (fcc)", "Al (fcc)", "Ir (fcc)", "Mo (bcc)", "Rh (fcc)", "W (bcc)"], "about": "Plane-wave DFT, of one flat boundary in a small repeat, which r²SCAN relaxed from learned potentials' proposals. A resistance is from the Landauer transmission, and leaves out the perfect crystals' ballistic one. This method missed its lab check. As a share of what measured polycrystals show for each boundary crossed, which is itself uncertain by up to twofold, the median resistance of three to five clean general boundaries was about 110% in Al, 30% in Cu and 30% in Ni. Against less certain measurements it was about 110% in Ag, 50% in Au and 90% in Mo. In Zn the search gave too few boundaries to compare. Earlier studies by this method missed too, as real boundaries in bulk metals resisted more than the calculated ones. These energies haven't been compared with measurements."}, {"for": ["Al3Sc (L12)", "CoSi2 (fluorite)", "IrAl (CsCl type)", "NiAl (CsCl type)", "NiSi2 (fluorite)", "PtAl2 (fluorite)", "RhAl (CsCl type)", "RuAl (CsCl type)"], "about": "Plane-wave DFT, of one flat boundary in a small repeat, which r²SCAN relaxed from learned potentials' proposals. A resistance is from the Landauer transmission, and leaves out the perfect crystals' ballistic one. We found no usable measurement of the resistance of a boundary or fault in such a compound. On elemental metals' clean boundaries this method missed its lab check, as in earlier studies, since real polycrystals resisted up to several times as much. These energies haven't been compared with measurements."}, {"for": ["CoAl (CsCl type)"], "about": "A resistance is from the Landauer transmission, and leaves out the perfect crystals' ballistic one. We found no usable measurement of the resistance of a boundary or fault in such a compound. On elemental metals' clean boundaries this method missed its lab check, as in earlier studies, since real polycrystals resisted up to several times as much. These energies haven't been compared with measurements."}], "members": [{"member": "Cu (fcc)", "r²SCAN": 0.92, "PBEsol": 0.96, "RPBE": 0.75}, {"member": "Al (fcc)", "r²SCAN": 0.63, "PBEsol": 0.54, "RPBE": 0.47}, {"member": "Al3Sc (L12)", "r²SCAN": 1.07, "PBEsol": 1.05, "RPBE": 0.89}, {"member": "CoAl (CsCl type)"}, {"member": "CoSi2 (fluorite)", "note": "In r²SCAN another form, within 0.02 J/m² of this one, resists 8% less.", "r²SCAN": 1.27, "PBEsol": 1.18, "RPBE": 1.0}, {"member": "Ir (fcc)", "r²SCAN": 1.76, "PBEsol": 1.91, "RPBE": 1.61}, {"member": "IrAl (CsCl type)", "note": "In r²SCAN another form, within 0.01 J/m² of this one, resists 29% more. In r²SCAN, PBEsol, LAK and PBEsol+SOC: a crystal's potential in the slab strays from its bulk's by over 0.15 eV somewhere, so the slab may be too short.", "r²SCAN": 1.55, "PBEsol": 1.5, "RPBE": 1.31}, {"member": "Mo (bcc)", "note": "In r²SCAN another form, within 0.01 J/m² of this one, resists 8% more.", "r²SCAN": 2.18, "PBEsol": 2.12, "RPBE": 1.95}, {"member": "NiAl (CsCl type)", "r²SCAN": 1.31, "PBEsol": 1.22, "RPBE": 1.08}, {"member": "NiSi2 (fluorite)", "note": "In PBEsol: a crystal's potential in the slab strays from its bulk's by over 0.15 eV somewhere, so the slab may be too short.", "r²SCAN": 1.02, "PBEsol": 1.05, "RPBE": 0.88}, {"member": "PtAl2 (fluorite)", "note": "In LAK: a crystal's potential in the slab strays from its bulk's by over 0.15 eV somewhere, so the slab may be too short.", "r²SCAN": 0.91, "PBEsol": 0.75, "RPBE": 0.78}, {"member": "Rh (fcc)", "r²SCAN": 1.48, "PBEsol": 1.64, "RPBE": 1.33}, {"member": "RhAl (CsCl type)", "note": "In r²SCAN, PBEsol and LAK: a crystal's potential in the slab strays from its bulk's by over 0.15 eV somewhere, so the slab may be too short.", "r²SCAN": 1.7, "PBEsol": 1.64, "RPBE": 1.43}, {"member": "RuAl (CsCl type)", "note": "In r²SCAN another form, within 0.01 J/m² of this one, resists 11% less. In r²SCAN, PBEsol and LAK: a crystal's potential in the slab strays from its bulk's by over 0.15 eV somewhere, so the slab may be too short.", "r²SCAN": 1.81, "PBEsol": 1.8, "RPBE": 1.61}, {"member": "W (bcc)", "note": "In r²SCAN another form, within 0.01 J/m² of this one, resists 16% more.", "r²SCAN": 2.82, "PBEsol": 2.69, "RPBE": 2.5}]}]}